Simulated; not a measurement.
{"formula": "Cu8In3Sn", "space_group": "P3m1", "property": "Bader charges", "method": {"name": "r²SCAN, with Bader's analysis of the density", "program": "our DFT code", "known_error": "In our tests on over 100 crystals, our DFT code's and VASP's mean charges of an element differed by 0.01 e in the median, and by about 0.3 e at most, in perchlorates, where our DFT code's match a calculation with all the electrons."}, "notes": ["A Bader charge is not an oxidation state: in a salt it's usually smaller, and in an alloy it also counts how the atoms share the space.", "Our own script averages the atoms' charges, and gives any maximum of the density on a bond between two like atoms of a non-metal or metalloid to those atoms.", "Electrons between the atoms, as in an electride, count as an atom's unless the density has a maximum there.", "The values leave out spin–orbit coupling.", "The remaining notes are on the crystal's structure and ground state.", "r²SCAN puts grey tin, the reference for Sn, about 0.1 eV per atom too far below white tin, the metal (against the real difference in Mehl et al., arXiv:2010.07168). So a metal's formation energy can be about 0.1 eV too high for each Sn atom, as our fit to measured intermetallics also finds, with a wide scatter. That changes its energy above the hull only where elemental Sn is a competing phase."], "caution": "The crystal's structure or ground state is in some doubt; see the notes after the results.", "values": {"mean_charges_e": {"Cu": -0.18, "In": 0.4, "Sn": 0.22}, "mean_basin_volumes_Å3": {"Cu": 13.1, "In": 17.8, "Sn": 19.8}}, "structure": {"cell": {"a": 5.014, "c": 8.186}, "sites": [["Cu", "1a", 0, 0, 0], ["Cu", "1a", 0, 0, 0.4991], ["Cu", "3d", 0.1679, 0.8321, 0.2486], ["Cu", "3d", 0.8326, 0.1674, 0.7495], ["In", "1b", "1/3", "2/3", 0.5645], ["In", "1b", "1/3", "2/3", 0.942], ["In", "1c", "2/3", "1/3", 0.0524], ["Sn", "1c", "2/3", "1/3", 0.4393]], "relaxed_in": "r²SCAN", "starting_structure": "a calculated one from the Alexandria database"}, "ground_state": {"method": "r²SCAN", "program": "our DFT code", "energy_above_hull_meV_per_atom": 51, "magnetic_order": "none"}, "notes_on_the_results": {"notes": ["The remaining notes are on the crystal's structure and ground state.", "Another structure of this formula, one from Alexandria in space group R3m, lies 25 meV per atom below the crystal."]}, "run_times": {"this_property": ["Our DFT code, r²SCAN single point with Bader charges (12 atoms, 600 k-points): 64 s on 4 vCPUs (Intel Xeon)."]}}